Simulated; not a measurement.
{"formula": "MgZrN2", "space_group": "I4_1/amd", "property": "surface energy and band edges", "of": {"face": "(1 0 1)", "termination": "MgN, with ZrN at 1.00 Å beneath it as cut"}, "method": {"name": "r²SCAN on a slab, with HSE06 for the band edges that are marked so", "program": "dft", "known_error": "In our tests on ten faces, ionisation energies were on average 0.4 eV off in HSE06 and 0.8 in r²SCAN, and up to 1.1 and 1.7 too low (MgO), and seven faces' affinities 0.3 and 0.4 eV off on average, and up to 0.9 and 1.2; the surface energy is untested."}, "notes": ["The cut breaks 17.5 Mg–N (2.23 to 2.39 Å) and 8.8 Zr–N (2.23 Å) bonds per nm², for the two new faces together.", "The slab is bare and stoichiometric. A learned potential (PET-OMat) chose its cut and starting positions, from which r²SCAN relaxed it, with its middle held. A reconstruction may have been missed."], "structure": {"origin_choice": 2, "cell": {"a": 4.457, "c": 9.209}, "sites": [["Mg", "4a", 0, 0.75, 0.125], ["Zr", "4b", 0, 0.25, 0.375], ["N", "8e", 0, 0.25, 0.1347]], "relaxed_in": "r²SCAN", "starting_structure": "a calculated one from the Materials Project", "slab": {"atoms": 40, "thickness_A": 20.1, "surface_cell": {"a": 4.46, "b": 5.58, "gamma": 113.5}}}, "values": {"surface_energy_J_per_m2": 1.64, "ionisation_energy_eV": 4.24, "electron_affinity_eV": 3.23, "ionisation_energy_hse06_eV": 4.65, "electron_affinity_hse06_eV": 3.06, "gap_at_face_eV": 1.01, "tensile_surface_stress_averaged_over_directions_N_per_m": -0.9, "outer_atoms_move_out_from_slab_middle_A": {"N": -0.1, "Mg": -0.19}}, "ground_state": {"method": "r²SCAN", "program": "dft", "energy_above_hull_meV_per_atom": 0, "magnetic_order": "none"}, "notes_on_the_results": {"notes": ["The remaining notes are on the crystal's structure and ground state.", "At its size, the gap in r²SCAN is typically 20 to 40% too narrow, by our tests, and can be under half the real one."]}, "run_times": {"this_property": ["The learned potential PET-OMat, first guess at the structure, which DFT may not use (8 atoms): 7 s on 4 vCPUs (AMD EPYC).", "The learned potential PET-OMat, screening and relaxations of candidate slabs, 3 runs (at most 128 atoms): from 22 s (1 face) to 2.1 min (12 faces) on 16 vCPUs, summing to 3.1 min.", "r²SCAN relaxation in a fixed cell, 6 runs (cell with vacuum): from 7 s (24 atoms, 16 k-points, 6 steps) to 28 s (64 atoms, 8 k-points, 6 steps) on 16 vCPUs (AMD EPYC), summing to 1.7 min.", "r²SCAN single point, 9 runs: from 7 s (8 atoms, 150 k-points) to 28 s (24 atoms, 49 k-points, cell with vacuum) on 4 vCPUs, summing to 2.5 min.", "r²SCAN single point, 3 runs (cell with vacuum): from 10 s (40 atoms, 25 k-points) to 20 s (64 atoms, 15 k-points) on 16 vCPUs (AMD EPYC), summing to 46 s.", "r²SCAN single point with band energies, 3 runs (cell with vacuum): from 25 s (40 atoms, 49 k-points, bands at 39 k-points) to 37 s (64 atoms, 15 k-points, bands at 21 k-points) on 16 vCPUs (AMD EPYC), summing to 90 s.", "r²SCAN single point with band energies, 2 runs (8 atoms, bands at 1 k-point): 4 s (75 k-points) and 8 s (147 k-points) on 4 vCPUs.", "HSE06 single point (8 atoms, 147 k-points): 7 s on 16 vCPUs (AMD EPYC).", "HSE06 single point, 3 runs (cell with vacuum): from 45 s (24 atoms, 9 k-points) to 2.5 min (40 atoms, 6 k-points) on 16 vCPUs (AMD EPYC), summing to 4.9 min.", "Together these used 3.4 vCPU-hours.", "These runs were for 3 cuts of its faces together."]}}